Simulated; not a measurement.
{"formula": "ZnHSe", "space_group": "C2/m", "property": "Bader charges", "method": {"name": "r²SCAN+rVV10, with Bader's analysis of the density", "program": "our DFT code", "known_error": "In our tests on over 100 crystals, our DFT code's and VASP's mean charges of an element differed by 0.01 e in the median, and by about 0.3 e at most, in perchlorates, where our DFT code's match a calculation with all the electrons."}, "notes": ["A Bader charge is not an oxidation state: in a salt it's usually smaller, and in an alloy it also counts how the atoms share the space.", "Our own script averages the atoms' charges, and gives any maximum of the density on a bond between two like atoms of a non-metal or metalloid to those atoms.", "The remaining notes are on the crystal's structure and ground state.", "The gap in r²SCAN+rVV10 is typically 20 to 30% too narrow, by our tests."], "structure": {"cell": {"a": 6.965, "b": 4.02, "c": 8.983, "beta": 103.94}, "sites": [["Zn", "4i", 0.1325, 0, 0.3917], ["H", "4i", 0.0509, 0, 0.9935], ["Se", "4i", 0.2271, 0, 0.6928]], "relaxed_in": "r²SCAN+rVV10", "starting_structure": "a calculated one from the Alexandria database"}, "values": {"mean_charges_e": {"Zn": 0.81, "H": -0.01, "Se": -0.8}, "mean_basin_volumes_Å3": {"Zn": 13.9, "H": 9.7, "Se": 33.8}}, "ground_state": {"method": "r²SCAN+rVV10", "program": "our DFT code", "energy_above_hull_meV_per_atom": 105, "magnetic_order": "none"}, "notes_on_the_results": {"notes": ["The basins leave out 6% of the cell, where the density is under 0.001 electrons per bohr³.", "The remaining notes are on the crystal's structure and ground state.", "The crystal's relaxation began in space group P-1 with 6 atoms in the primitive cell, and ended within 0.03 Å of the higher symmetry of space group C2/m."]}, "run_times": {"this_property": ["Our DFT code, r²SCAN+rVV10 single point with Bader charges (6 atoms, 324 k-points): 11 s on 16 vCPUs (Intel Xeon)."]}}